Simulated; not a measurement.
{"film": "amorphous In–Ga–Zn oxide (In:Ga:Zn = 2:3:1)", "defect": "one added H", "method": "Plane-wave PAW DFT in VASP 6.6.1, with the potentials In_d, Ga_d_GW, Zn, O and H, at 450 eV, in a periodic amorphous cell of about 72 metal atoms, made self-consistent at the one k-point (¼, ¼, ¼). Each run begins with a rough one in PBEsol, which in a charged cell gives a BRMIX warning, as it starts from neutral atoms. Every run is a single point at a structure that r²SCAN relaxed in our DFT code, in a cell that a learned potential had quenched. A defect's structure is a minimum from a search about one site. It needn't be the lowest there, nor its charge the stable one. The cell has one defect for about 100 O, and a uniform background cancels any charge. Its O are matched to the perfect film's by the least movement, which also names any vacant site, and a distance from the defect is from the nearest of that site and its H. r²SCAN and LAK are meta-GGAs, and HSE06 is a screened hybrid. A quadrupole coupling, as NMR sees it, is C_Q = eQV_zz/h, where V_zz is the largest principal value in size of the electric field gradient at the nucleus, with the atoms at rest and no spin. η is that tensor's asymmetry, from 0 to 1, and near 1 the sign of C_Q means little. Q is 2.85783 for ²H, −25.58 for ¹⁷O, 772 for ¹¹⁵In, 107 for ⁷¹Ga and 122 for ⁶⁷Zn, in mb (Pyykkö, Mol. Phys. 116, 1328, 2018), the last good to 8%. The cores are frozen, so their polarisation is left out. The atoms described are any H, any hydroxyl's O, the nearest metal to any H on metal and, where electrons are trapped, the nearby metal or pair of metals whose spheres gain most s electrons in r²SCAN. Beside an H, those must also match the metals that hold the electrons in our DFT code. If that leaves no O or no metal, the most changed one is added, which is that within 4 Å whose 1s level the defect moves most, up or down. In, Ga and Zn count as bonded to O within 2.65, 2.35 and 2.5 Å, and to H within 2.45, 2.2 and 2.25, and H to O within 1.3.", "film's_making": "The film is modelled by 8 cubic, periodic and stoichiometric cells of 174 atoms, with no surface and no hydrogen of their own. A learned potential cooled each from a melt, at 10 K/ps from 1,900 to 700 K, at no pressure. r²SCAN relaxed the cells to zero pressure, though a cube keeps a shear stress of about 1 GPa, and aged them: it put a vacancy (neutral, and +2) or a proton at each O, or a hydride beside each metal atom, relaxed, undid that and relaxed again, and kept any form that was over 0.04 eV lower with no O–O or metal–metal bond. A wider search can still find lower ones. A sputtered or ALD film isn't made so, and its structure may differ.", "known_errors": "Against PySCF's r²SCAN with all electrons in 11 small molecules, the gradients at In, Ga and Zn were on average 10 to 12% too small with the usual potentials, and 2 to 4% with semicore ones, which free the next s and p shells. With either they were about 4% too small at O, and 3% too large at H. In four cells of amorphous InGaZnO₄, semicore potentials raised In's by 10%, Ga's by 9% and Zn's by 4%. No value here is corrected for that. In five defects' cells with the usual potentials, a cutoff of 600 eV or four k-points moved an element's in r²SCAN by under 1% on average. No larger cell was tried, and no second code has repeated a film.", "lab_check": "Against seven measured couplings of Zn, Ga and O in crystalline oxides and hydroxides, r²SCAN's median miss was 20%, which misses our bar of 15%, LAK's 20% and HSE06's 18%. r²SCAN's were 20 to 26% too small at three Ga, 43% at the one Zn, and up to 17% too large at three O. With semicore potentials, which we tried afterwards, its median miss was 18%. We found none at In or H, or in a film.", "series": "Quadrupole couplings: added H atoms in amorphous In–Ga–Zn oxide (In:Ga:Zn = 2:3:1)", "cell": {"name": "cell 7, site 124", "atoms_with_no_defect": "In24 Ga36 Zn12 O102", "side_Å": 12.98, "film's_density_g/cm³": 5.81}, "charge": "−1", "hydrogen_is": "a hydroxyl", "atoms_within_4_Å_of_the_defect_or_described_below,_by_their_numbers_in_this_cell,_xyz_in_Å": "H 174: 0.00 0.00 0.00; O 86: 0.85 -0.42 -0.40; O 169: -1.16 0.87 0.35; Ga 31: 1.32 1.18 -1.19; Ga 53: -1.78 0.56 -1.40; In 9: 1.04 -1.76 1.24; O 121: -1.85 -1.32 -1.16; O 92: -0.27 1.47 -2.13; O 117: -1.11 -1.77 1.67; Zn 68: -1.81 0.25 2.04; O 173: 1.67 -0.12 2.41; O 124: 1.90 2.33 0.16; Zn 63: -1.66 2.73 0.59; Ga 54: -1.08 -2.43 -2.38; In 13: -2.90 -2.22 0.41; O 171: 0.34 -3.31 -1.58; In 19: 2.90 1.48 1.79; O 127: 3.75 0.19 -0.19; O 168: -1.61 2.35 2.59; O 132: 2.48 1.72 -2.52; O 148: 3.05 -2.37 0.99; Ga 30: -4.02 1.36 -1.42", "about_this_form": ["This form is a minimum in r²SCAN, but not in HSE06. Relaxing it in HSE06 in our DFT code led to another structure, with a move of 0.5 Å and a formation energy about 0.1 eV lower. All values here, HSE06's included, are at r²SCAN's structure.", "A wider search in r²SCAN has since found a lower form at this site and charge.", "Its H is bonded as at charge +1, and metals nearby trap the two further electrons. Except in Ga-rich films with no In, such forms nearly always lie over their site's form at +1 in HSE06, even with the Fermi level at the conduction edge."], "nuclei": [{"nucleus": "²H of atom 174", "is": "a hydroxyl's H", "neighbours_(and_how_many_O_each_metal_has)": "nearest O at 1.029 and 1.49 Å; its O has Ga at 1.84 Å (4 O), In at 2.13 Å (6 O)", "C_Q_MHz": {"r²SCAN": 0.132, "LAK": 0.126, "HSE06": 0.132}, "η": {"r²SCAN": 0.3, "LAK": 0.32, "HSE06": 0.29}}, {"nucleus": "¹⁷O of atom 86", "is": "a hydroxyl's O", "neighbours_(and_how_many_O_each_metal_has)": "Ga at 1.84 Å (4 O), In at 2.13 Å (6 O); H at 1.029 Å", "from_the_defect_Å": 1.03, "in_the_perfect_film": "Ga at 1.85 Å (5 O), Ga at 1.87 Å (4 O), In at 2.10 Å (6 O)", "moved_from_there_Å": 0.25, "in_the_perfect_film_in_r²SCAN": {"C_Q_MHz": 4.58, "η": 0.67}, "C_Q_MHz": {"r²SCAN": 6.59, "LAK": 6.47, "HSE06": 6.7}, "η": {"r²SCAN": 0.29, "LAK": 0.27, "HSE06": 0.3}}, {"nucleus": "⁷¹Ga of atom 53", "is": "a metal with a share of the trapped electrons", "neighbours": "O at 1.88, 1.90 and 1.91 Å; nearest metal Ga at 2.38 Å", "from_the_defect_Å": 2.33, "in_the_perfect_film": "O at 1.77, 1.83, 1.84 and 1.87 Å; nearest metal Ga at 2.76 Å", "moved_from_there_Å": 1.2, "s_electrons_gained_in_r²SCAN": 0.12, "in_the_perfect_film_in_r²SCAN": {"C_Q_MHz": 20.6, "η": 0.4}, "C_Q_MHz": {"r²SCAN": -23.2, "LAK": -25.1, "HSE06": -24.9}, "η": {"r²SCAN": 0.78, "LAK": 0.72, "HSE06": 0.74}}, {"nucleus": "⁷¹Ga of atom 30", "is": "a metal with a share of the trapped electrons", "neighbours": "O at 1.93, 1.97, 2.04 and 2.25 Å; nearest metal Ga at 2.38 Å", "from_the_defect_Å": 4.48, "in_the_perfect_film": "O at 1.87, 1.93, 1.97, 2.08 and 2.15 Å; nearest metal In at 3.11 Å", "moved_from_there_Å": 0.51, "s_electrons_gained_in_r²SCAN": 0.09, "in_the_perfect_film_in_r²SCAN": {"C_Q_MHz": 29.7, "η": 0.26}, "C_Q_MHz": {"r²SCAN": -13.6, "LAK": -14.5, "HSE06": -14.3}, "η": {"r²SCAN": 0.76, "LAK": 0.8, "HSE06": 0.78}}], "other_atoms_within_4_Å": {"columns": "the atom (and its neighbours), its distance from the defect in Å, C_Q in MHz in the perfect film in r²SCAN, the same here in r²SCAN, LAK and HSE06, and η here in r²SCAN", "rows": ["O 169 (GaZn2) 1.49 4.21 -2.21 -2.06 2.34 1.00", "Ga 31 (4 O, was 5 O) 2.13 -22.0 23.8 23.6 24.4 0.39", "In 9 (6 O) 2.40 157 239 236 251 0.43", "O 121 (InGa2) 2.55 4.56 6.11 5.73 6.35 0.07", "O 92 (InGa2) 2.60 5.23 5.18 4.77 5.41 0.32", "O 117 (In2GaZn) 2.67 4.06 3.43 3.25 3.59 0.63", "Zn 68 (5 O) 2.74 -31.6 -26.4 -26.7 -27.3 0.55", "O 173 (In2Ga) 2.94 4.82 4.53 4.14 4.78 0.34", "O 124 (InGa2) 3.01 5.73 5.93 5.54 6.17 0.23", "Zn 63 (4 O) 3.25 24.3 17.9 18.2 18.3 0.42", "Ga 54 (4 O) 3.57 15.4 17.4 17.3 17.9 0.62", "In 13 (5 O, was 6 O) 3.68 241 265 263 280 0.92", "O 171 (InGa2) 3.69 5.38 5.40 5.04 5.63 0.54", "In 19 (6 O, was 5 O) 3.71 206 -233 -232 -243 0.90", "O 127 (InGa2, was Ga3) 3.76 4.20 4.69 4.39 4.90 0.63", "O 168 (InGaZn2) 3.85 -4.90 -4.72 -4.52 -4.91 0.31", "O 132 (Ga3) 3.93 4.89 5.11 4.84 5.28 0.04", "O 148 (InGa2) 3.99 4.13 4.06 3.70 4.28 0.75"]}, "run_times": ["r²SCAN ground state, with core levels and field gradients, in VASP, 2 runs (174 to 175 atoms): 748 to 905 s each on 16 vCPUs (AMD EPYC).", "LAK ground state, with core levels and field gradients, in VASP (175 atoms): 719 s on 16 vCPUs (Intel Xeon).", "HSE06 ground state, with core levels and field gradients, in VASP (175 atoms): 3,052 s on 16 vCPUs (AMD EPYC)."]}